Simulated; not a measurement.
{"formula": "Mg2Ga8Al", "space_group": "P4/mmm", "property": "orbital make-up of the electronic states", "method": {"name": "r²SCAN, with Löwdin's projections of the states", "program": "our DFT code", "known_error": "In our tests on 61 crystals, our DFT code and VASP agreed within 0.05 eV on a centre and 1 point on a share nine times in ten, but another choice of orbitals often changes a share by 10 to 60% of itself, and typically moves a centre by 0.1 eV, or by 0.3 for an early metal's d and 0.7 for a metal's p."}, "notes": ["Our DFT code projects the states on free atoms' orbitals, made orthogonal by Löwdin's method, and our own script averages over energy, so counts and shares are approximate.", "A shell's centre is the mean energy of the middle 80% of its filled states, over all its element's atoms, and its marks are the means around their 10% and 90% points. Its count includes its share of the bonds, so a formally empty shell has one too.", "Energies are from the Fermi level, and states are counted down to −17 eV. A shell may have gaps between its marks, so its centre is a mean and needn't be a level. Weight in a distant band can pull a mark far out, and the centre too.", "Densities of states are of both spins, and are converged to about 5%, except beside narrow peaks and in dips. Those at the Fermi level are averaged over about 0.1 eV, so beside a steep edge they take in its tail.", "The rest of the states lies in shells that aren't named, such as most elements' outer s, or in no orbital, as between the atoms. Most metals' empty p shells aren't projected on, so their neighbours' counts and shares take in part of that weight."], "structure": {"cell": {"a": 4.091, "c": 11.937}, "sites": [["Mg", "2g", 0, 0, 0.3275], ["Ga", "2e", 0, 0.5, 0.5], ["Ga", "2h", 0.5, 0.5, 0.317], ["Ga", "4i", 0, 0.5, 0.1484], ["Al", "1a", 0, 0, 0]], "relaxed_in": "r²SCAN", "starting_structure": "a calculated one from the Alexandria database"}, "values": {"filled_shells": {"Ga 4s": {"electrons_per_atom": 1.2, "centre_eV": -5.78, "lower_mark_eV": -9.9, "upper_mark_eV": -1.3}, "Ga 4p": {"electrons_per_atom": 2.1, "centre_eV": -3.91, "lower_mark_eV": -8.7, "upper_mark_eV": -0.7}, "Al 3p": {"electrons_per_atom": 2.0, "centre_eV": -4.52, "lower_mark_eV": -9.1, "upper_mark_eV": -1.0}}, "states_at_the_fermi_level_per_eV_per_atom": 0.35, "mean_states_per_eV_per_atom_in_ranges_from_the_fermi_level": {"−1.5 to 0 eV": 0.34, "−0.3 to 0 eV": 0.34, "0 to 0.3 eV": 0.34, "0 to 1.5 eV": 0.36}, "shares_at_the_fermi_level_percent": {"Ga 4p": 60, "Ga 4s": 24, "Al 3p": 5, "the rest": 11}, "states_at_the_fermi_level_per_eV_per_atom_of_its_element": {"Ga 4s": 0.12, "Ga 4p": 0.28, "Al 3p": 0.19}}, "ground_state": {"method": "r²SCAN", "program": "our DFT code", "energy_above_hull_meV_per_atom": 90, "magnetic_order": "none"}, "notes_on_the_results": {"notes": ["Within 1.5 eV of the Fermi level the density of states, per eV and atom and averaged over about 0.1 eV, is highest (0.39) at +1.05 eV. Within 1.5 eV of the Fermi level it is lowest (0.31) at −1.15 eV."]}, "run_times": {"this_property": ["Our DFT code, r²SCAN single point with density of states (11 atoms, 243 k-points, 1,536-point k-mesh for the density of states): 15 s on 16 vCPUs (AMD EPYC)."]}}